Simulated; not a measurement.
{"formula": "BaMgAuZn2", "space_group": "Imm2", "property": "orbital make-up of the electronic states", "method": {"name": "r²SCAN, with Löwdin's projections of the states", "program": "our DFT code", "known_error": "In our tests on 61 crystals, our DFT code and VASP agreed within 0.05 eV on a centre and 1 point on a share nine times in ten, but another choice of orbitals often changes a share by 10 to 60% of itself, and typically moves a centre by 0.1 eV, or by 0.3 for an early metal's d and 0.7 for a metal's p."}, "notes": ["Our DFT code projects the states on free atoms' orbitals, made orthogonal by Löwdin's method, and our own script averages over energy, so counts and shares are approximate.", "A shell's centre is the mean energy of the middle 80% of its filled states, over all its element's atoms, and its marks are the means around their 10% and 90% points. Its count includes its share of the bonds, so a formally empty shell has one too.", "In our tests against measurement (in arXiv:1505.05245 and arXiv:2007.11150), r²SCAN put the d states of Zn and Cd 1.6 to 3.2 eV too high.", "Energies are from the Fermi level, and states are counted down to −12 eV, or −17 for Ba 5p and Zn 3d. A shell may have gaps between its marks, so its centre is a mean and needn't be a level. Weight in a distant band can pull a mark far out, and the centre too.", "Densities of states are of both spins, and are converged to about 5%, except beside narrow peaks and in dips. Those at the Fermi level are averaged over about 0.1 eV, so beside a steep edge they take in its tail.", "The empty d shell of Ba is projected on for the shares, and not for the counts.", "The d shell of Ba is wide enough to take in part of the neighbours' states, so its weight at the Fermi level can be too high.", "These states are calculated without spin–orbit coupling, which would split Au 5d and Ba 5p."], "caution": "Some of these results are doubtful; see the notes after them.", "structure": {"cell": {"a": 4.319, "b": 4.537, "c": 12.071}, "sites": [["Ba", "2a", 0, 0, 0], ["Mg", "2b", 0, 0.5, 0.2474], ["Au", "2a", 0, 0, 0.6113], ["Zn", "2a", 0, 0, 0.3791], ["Zn", "2b", 0, 0.5, 0.7505]], "relaxed_in": "r²SCAN", "starting_structure": "a calculated one from the Alexandria database"}, "values": {"filled_shells": {"Ba 5p": {"electrons_per_atom": 6.0, "centre_eV": -13.76, "lower_mark_eV": -13.9, "upper_mark_eV": -13.6}, "Au 5d": {"electrons_per_atom": 9.8, "centre_eV": -4.86, "lower_mark_eV": -5.4, "upper_mark_eV": -4.3}, "Zn 3d": {"electrons_per_atom": 10.0, "centre_eV": -7.39, "lower_mark_eV": -7.6, "upper_mark_eV": -7.1}}, "states_at_the_fermi_level_per_eV_per_atom": 0.6, "mean_states_per_eV_per_atom_in_ranges_from_the_fermi_level": {"−1.5 to 0 eV": 0.4, "−0.3 to 0 eV": 0.49, "0 to 0.3 eV": 0.66, "0 to 1.5 eV": 0.52}, "shares_at_the_fermi_level_percent": {"Ba 5d": 34, "Au 5d": 2, "the rest": 64}, "states_at_the_fermi_level_per_eV_per_atom_of_its_element": {"Ba 5d": 1.03, "Au 5d": 0.052, "Zn 3d": 0.006}}, "ground_state": {"method": "r²SCAN", "program": "our DFT code", "energy_above_hull_meV_per_atom": 75, "magnetic_order": "none"}, "notes_on_the_results": {"notes": ["Within 1.5 eV of the Fermi level the density of states, per eV and atom and averaged over about 0.1 eV, is highest (0.68) at +0.25 eV. It stays above half of that from −1.28 to +1.48 eV. Within 1.5 eV of the Fermi level it is lowest (0.25) at the lower end of that range.", "The rest of the states lies in shells that aren't named, such as most elements' outer s, or in no orbital, as between the atoms. At the Fermi level it is so large that the named shells are a poor description. Most metals' empty p shells aren't projected on, so their neighbours' counts and shares take in part of that weight."]}, "run_times": {"this_property": ["Our DFT code, r²SCAN single point with density of states, 2 runs (5 atoms, 9×9×9 k-mesh, 16×16×16 k-mesh for the density of states): 33 to 38 s each on 16 vCPUs (AMD EPYC).", "Of these, the runs added for the analysis of the shells (methods run: r²SCAN) used 10 vCPU-minutes.", "Of these, the runs added for the analysis of the Fermi level (methods run: r²SCAN) used 8.8 vCPU-minutes.", "A calculation may also rest on runs that weren't added for it."]}}